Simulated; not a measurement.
{"formula": "C4H12Cl3CuN2", "space_group": "C2/c", "property": "refractive index and optical absorption", "method": {"name": "r²SCAN+rVV10 by independent particles, moved to HSE06's gap, without excitons, local fields, phonons or spin–orbit coupling", "program": "dft", "known_error": "In our tests on three crystals of molecules or rare-gas atoms the refractive index was 6 to 9% too high, partly because their relaxed cells are denser than the measured ones."}, "notes": ["The onsets rest on HSE06's gap, which is too narrow in such crystals, and leave out excitons, which lower a real edge and so take back much of that error, or reverse it. In our two tests, that gap lay 0.3 and 0.4 eV above the measured edge of absorption.", "The remaining notes are on the crystal's structure and ground state.", "r²SCAN binds monovalent Cu in halides too weakly against divalent Cu and the metal, by 0.3 to 0.5 eV for each Cu atom in our tests against measurement. So it makes the real CuCl, CuBr and CuI unstable, and halides with less Cu too stable.", "r²SCAN+rVV10 puts Cu's and Ag's filled d levels too high, so such a compound's gap is typically 0.6 to 1.1 eV too narrow, and can close."], "structure": {"cell": {"a": 10.824, "b": 6.694, "c": 12.05, "beta": 95.72}, "sites": [["N", "8f", 0.1934, 0.193, 0.3922], ["H", "8f", 0.0735, 0.1991, 0.518], ["H", "8f", 0.1174, 0.0442, 0.9767], ["H", "8f", 0.1211, 0.1963, 0.3298], ["H", "8f", 0.1686, 0.4936, 0.4325], ["H", "8f", 0.2196, 0.0506, 0.6643], ["H", "8f", 0.2609, 0.098, 0.3656], ["Cu", "4e", 0, 0.5642, 0.25], ["C", "8f", 0.1503, 0.1068, 0.4957], ["C", "8f", 0.2449, 0.3979, 0.412], ["Cl", "4e", 0, 0.8878, 0.25], ["Cl", "8f", 0.1056, 0.3666, 0.1405]], "relaxed_in": "r²SCAN+rVV10", "starting_structure": "a measured one from the Crystallography Open Database"}, "values": {"refractive_index_at_long_wavelengths": 1.68, "electronic_permittivity": 2.83, "refractive_index_at_589_nm": 1.7, "refractive_index_at_589_nm_by_polarisation": {"at 46° from c": 1.67, "at 40° from a": 1.71, "along b": 1.73}, "birefringence_at_long_wavelengths": 0.051, "birefringence_at_589_nm": 0.055, "abbe_number": 49, "onset_of_direct_absorption_at_1_per_μm_eV": 4.87, "onset_above_band_gap_eV": 0.15, "onset_of_direct_absorption_at_10_per_μm_eV": 6.58, "direct_absorption_at_589_nm_per_μm": 0, "efficiency_of_an_ideal_solar_cell_0.5_μm_thick_by_direct_absorption_percent": 0.0}, "ground_state": {"method": "r²SCAN+rVV10", "program": "dft", "energy_above_hull_meV_per_atom": 105, "magnetic_order": "none"}, "notes_on_the_results": {"notes": ["Every transition is moved up by 1.48 eV, which makes the least direct gap 4.71 eV, as in HSE06. That is also its band gap.", "The transition across r²SCAN+rVV10's least direct gap, at Γ, is weak: its Kane energy 2|p|²/m is 0.21 eV, as a mean over polarisations. That is summed over the 2 transitions within about 0.03 eV of the lowest. The first transition at that point whose mean Kane energy is 1 eV or more lies 2.10 eV higher.", "Some polarisation reaches 1 per μm at 4.73 eV, and at 5.88 eV all of them do, a spread of 1.15 eV. The first polarisation lies at 41° from c and the last at 48° from a, 89° apart.", "Up to 12 eV, the mean ε₂, smoothed by 0.1 eV, has peaks of 1.3 at 6.9 eV, 2.9 at 9.8 eV and 3.3 at 11.0 eV."]}, "run_times": {"this_property": ["HSE06 single point with band energies (44 atoms, 16 k-points, bands at 3 k-points): 19 s on 16 vCPUs (AMD EPYC).", "r²SCAN+rVV10 single point with independent-particle optics (44 atoms, 42 k-points, 184 bands, k·p interpolation between the k-points): 19 s on 16 vCPUs (AMD EPYC).", "r²SCAN+rVV10 single point with independent-particle optics (44 atoms, 42 k-points, 1 k-point for the optics, 62 empty bands): 17 s on 16 vCPUs (AMD EPYC).", "Together these used 15 vCPU-minutes."]}}